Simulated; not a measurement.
{"material": "amorphous Dy₀.₈Hf₀.₂O₁.₆ on monolayer WSe₂", "family": "amorphous insulators on monolayer channels", "design": {"channel": "WSe2", "host": "Dy", "guest": "Hf", "share": 0.2, "nitrogen": 0}, "what": "one cell of amorphous Dy₀.₈Hf₀.₂O₁.₆", "formula": "Dy32Hf8O64", "method": "Quenched from the melt with the learned potential PET-MAD, which also gave the vibrations, and relaxed with its cell in r²SCAN (our DFT code). The gap with vibrations is from one snapshot, so its difference from the gap at rest is noisy. A gap is at Γ. It passes over one filled level for every 20 anions, and up to as many empty ones that are spread over fewer than ten atoms. The optical permittivity is from r²SCAN in VASP.", "check_against_measurements": {"summary": "This method failed its check, against 20 barriers for holes by photoemission on MoS₂ and WS₂ of one or more layers. A change of insulator was 1.31 eV off (root mean square), where 0.5 was allowed and predicting no change gives 1.28. The values were 1.0 eV off, and the worst, one each of TiO₂ and ZnO, 2.5 eV. Three changes of channel on silica were 0.95 eV off, against 0.57. Six conduction edges by internal photoemission were from 0.4 eV too low to 1.4 eV too high. These figures are from before hydrogen was tethered to the anions in the melt. The channel's gap, which the barrier for electrons subtracts, is unchecked, as are the density, the permittivity and the bonds.", "properties": {}}, "known_limit": "Where our DFT code holds a lanthanide's 4f shell in the core, it uses pslibrary's PAW files with an added f projector. That projector was set by agreement with VASP, so a repeat in VASP isn't wholly independent.", "caveats": ["The learned potential treated Dy as Y. DFT has Dy with its 4f shell in the core, so the edges leave out any 4f levels.", "By our own rule, a cell is partly crystallised if its cations' strongest Bragg peak is over half a perfect crystal's. Glassy ones have 0.15 to 0.4 of it, and some lie between.", "The hybrid's gaps of these glasses can miss those of real films by about 2 eV either way. Silica's is 9.9 eV against a measured 8.9 (Afanas'ev and Stesmans, 2000)."], "quench_ps": 14.1, "partly_crystallised": false, "density_g_cm3": 8.727, "optical_permittivity_zz": 3.964, "gap_ev": {"r2scan": 4.405, "hse06": 5.42, "dielectric_dependent_pbe0": 6.178, "dielectric_dependent_pbe0_with_vibrations": 5.971}, "cations": {"Dy": {"anions_around": 6.656, "median_bond_angstrom": 2.289}, "Hf": {"anions_around": 6.375, "median_bond_angstrom": 2.113}}, "largest_force_left_ev_angstrom": 0.043, "structure_from_learned_potential": {"lattice_angstrom": [[11.458, 0.0, 0.0], [0.0, 11.458, 0.0], [0.0, 0.0, 11.458]], "sites_fractional": [["O", 0.4619, 0.8387, 0.0528], ["O", 0.2525, 0.0346, 0.091], ["Dy", 0.9021, 0.4133, 0.6589], ["O", 0.9393, 0.0237, 0.8796], ["Dy", 0.0249, 0.9064, 0.7567], ["Hf", 0.5452, 0.3931, 0.0172], ["O", 0.5003, 0.2824, 0.6309], ["O", 0.472, 0.0287, 0.2226], ["Hf", 0.2839, 0.7065, 0.3618], ["O", 0.4999, 0.2106, 0.0421], ["O", 0.1959, 0.3995, 0.1035], ["Hf", 0.3575, 0.3706, 0.7844], ["Dy", 0.6755, 0.1862, 0.4912], ["O", 0.3259, 0.2172, 0.2598], ["O", 0.8514, 0.2022, 0.3887], ["Dy", 0.5794, 0.8974, 0.7296], ["Dy", 0.5351, 0.9293, 0.3845], ["O", 0.3877, 0.8944, 0.6829], ["Dy", 0.4882, 0.6802, 0.5787], ["O", 0.9936, 0.533, 0.9532], ["Dy", 0.8391, 0.1291, 0.7465], ["Hf", 0.318, 0.5327, 0.06], ["Dy", 0.8399, 0.8668, 0.9732], ["Dy", 0.0986, 0.6323, 0.8283], ["O", 0.7616, 0.8719, 0.784], ["Dy", 0.3133, 0.0015, 0.8201], ["O", 0.9193, 0.1226, 0.1122], ["O", 0.713, 0.4108, 0.0458], ["Hf", 0.6087, 0.4318, 0.6669], ["O", 0.6777, 0.1566, 0.1754], ["O", 0.6023, 0.3178, 0.3635], ["Hf", 0.057, 0.3726, 0.9794], ["O", 0.5482, 0.3712, 0.8345], ["Dy", 0.3045, 0.226, 0.0563], ["O", 0.3026, 0.6848, 0.5448], ["O", 0.8433, 0.7063, 0.6153], ["Dy", 0.2782, 0.0231, 0.2869], ["Dy", 0.2382, 0.8935, 0.5629], ["O", 0.4709, 0.3813, 0.1816], ["O", 0.8982, 0.5638, 0.2584], ["O", 0.9279, 0.0023, 0.6117], ["Dy", 0.7938, 0.8867, 0.5418], ["Dy", 0.0288, 0.1334, 0.471], ["O", 0.9412, 0.3669, 0.1159], ["Dy", 0.9212, 0.3728, 0.3231], ["O", 0.5985, 0.7033, 0.7437], ["O", 0.2392, 0.6537, 0.9705], ["Dy", 0.021, 0.6695, 0.5295], ["O", 0.1152, 0.7673, 0.6709], ["O", 0.7053, 0.8974, 0.11], ["O", 0.3544, 0.4089, 0.4328], ["O", 0.4619, 0.6827, 0.3802], ["Dy", 0.275, 0.8301, 0.0499], ["Dy", 0.3593, 0.2284, 0.5022], ["O", 0.3181, 0.5757, 0.2285], ["O", 0.5036, 0.008, 0.8681], ["O", 0.0105, 0.0059, 0.3221], ["O", 0.609, 0.5321, 0.5181], ["O", 0.8774, 0.7779, 0.3996], ["Dy", 0.5134, 0.4976, 0.3329], ["O", 0.4999, 0.12, 0.4239], ["O", 0.4181, 0.5054, 0.6825], ["O", 0.2164, 0.8129, 0.2253], ["Dy", 0.8476, 0.5432, 0.0801], ["Dy", 0.5588, 0.1766, 0.7919], ["O", 0.7329, 0.3032, 0.6442], ["O", 0.7144, 0.0014, 0.4062], ["O", 0.6557, 0.6071, 0.2431], ["O", 0.1614, 0.5629, 0.4053], ["O", 0.6654, 0.068, 0.6585], ["Dy", 0.7739, 0.6171, 0.3973], ["O", 0.4915, 0.5649, 0.0333], ["Dy", 0.1268, 0.2238, 0.7585], ["Dy", 0.0631, 0.0374, 0.0292], ["O", 0.1388, 0.2057, 0.9578], ["Dy", 0.8251, 0.0522, 0.2566], ["O", 0.0645, 0.5305, 0.6597], ["Dy", 0.2218, 0.4027, 0.2969], ["O", 0.6034, 0.8343, 0.5398], ["O", 0.8829, 0.4815, 0.4817], ["O", 0.3498, 0.195, 0.8234], ["Dy", 0.8057, 0.2403, 0.0287], ["O", 0.1721, 0.9028, 0.9037], ["O", 0.9405, 0.2941, 0.8643], ["Dy", 0.5629, 0.0141, 0.0546], ["O", 0.9437, 0.745, 0.8456], ["O", 0.7502, 0.6853, 0.973], ["O", 0.0837, 0.3031, 0.3773], ["O", 0.9817, 0.2368, 0.6364], ["Hf", 0.771, 0.6866, 0.7771], ["O", 0.9837, 0.8689, 0.095], ["O", 0.2521, 0.3167, 0.6423], ["Dy", 0.6007, 0.7154, 0.0928], ["O", 0.7527, 0.5105, 0.744], ["O", 0.7136, 0.1483, 0.8944], ["Dy", 0.0214, 0.8246, 0.2765], ["O", 0.2221, 0.0857, 0.4652], ["O", 0.3677, 0.3923, 0.9616], ["O", 0.1293, 0.7953, 0.4327], ["Hf", 0.5203, 0.212, 0.2479], ["O", 0.3498, 0.885, 0.4043], ["O", 0.1675, 0.0393, 0.701], ["Dy", 0.2438, 0.5021, 0.57], ["O", 0.1834, 0.4149, 0.8399]]}, "structure_after_r2scan": {"lattice_angstrom": [[11.482, -0.424, 0.279], [-0.424, 11.29, 0.074], [0.279, 0.074, 11.254]], "sites_fractional": [["O", 0.4758, 0.8318, 0.0653], ["O", 0.26, 0.0269, 0.0682], ["Dy", 0.9068, 0.4111, 0.6862], ["O", 0.9595, 0.0371, 0.8619], ["Dy", 0.9979, 0.9056, 0.7319], ["Hf", 0.5556, 0.4025, 0.0131], ["O", 0.4942, 0.278, 0.6389], ["O", 0.4593, 0.0316, 0.2157], ["Hf", 0.2859, 0.7032, 0.3566], ["O", 0.5086, 0.2156, 0.0328], ["O", 0.1993, 0.4044, 0.1053], ["Hf", 0.3582, 0.3635, 0.782], ["Dy", 0.6749, 0.1836, 0.4843], ["O", 0.3196, 0.2133, 0.2568], ["O", 0.8651, 0.1968, 0.3832], ["Dy", 0.5646, 0.8969, 0.7354], ["Dy", 0.5286, 0.9228, 0.3683], ["O", 0.3787, 0.8989, 0.686], ["Dy", 0.4891, 0.6743, 0.5729], ["O", 0.0059, 0.5447, 0.9674], ["Dy", 0.8279, 0.1185, 0.7451], ["Hf", 0.3297, 0.5383, 0.0533], ["Dy", 0.8287, 0.8912, 0.9773], ["Dy", 0.1028, 0.6748, 0.8447], ["O", 0.7643, 0.8888, 0.7749], ["Dy", 0.2957, 0.9968, 0.824], ["O", 0.8864, 0.0756, 0.0817], ["O", 0.7239, 0.4155, 0.0349], ["Hf", 0.6171, 0.4304, 0.6616], ["O", 0.6759, 0.1556, 0.1827], ["O", 0.6048, 0.3215, 0.3666], ["Hf", 0.061, 0.3811, 0.9882], ["O", 0.5546, 0.3764, 0.8304], ["Dy", 0.3046, 0.2246, 0.0503], ["O", 0.3046, 0.6815, 0.5407], ["O", 0.847, 0.7223, 0.6028], ["Dy", 0.2576, 0.0157, 0.2809], ["Dy", 0.2382, 0.8945, 0.5612], ["O", 0.4782, 0.3804, 0.1837], ["O", 0.9279, 0.5996, 0.2666], ["O", 0.917, 0.0103, 0.5929], ["Dy", 0.7752, 0.8915, 0.5371], ["Dy", 0.0307, 0.141, 0.4749], ["O", 0.9356, 0.3692, 0.1318], ["Dy", 0.9344, 0.381, 0.3352], ["O", 0.5962, 0.7044, 0.7401], ["O", 0.2586, 0.6558, 0.9609], ["Dy", 0.027, 0.6559, 0.538], ["O", 0.1128, 0.7748, 0.6694], ["O", 0.6994, 0.9014, 0.1362], ["O", 0.3619, 0.4087, 0.4373], ["O", 0.4781, 0.6997, 0.3607], ["Dy", 0.2937, 0.8309, 0.0449], ["Dy", 0.36, 0.2235, 0.5042], ["O", 0.3304, 0.5764, 0.2264], ["O", 0.4844, 0.0009, 0.8782], ["O", 0.0485, 0.0042, 0.2605], ["O", 0.6178, 0.5409, 0.5116], ["O", 0.8478, 0.8204, 0.3671], ["Dy", 0.5255, 0.4951, 0.3337], ["O", 0.4966, 0.1168, 0.4209], ["O", 0.4172, 0.5041, 0.6773], ["O", 0.2148, 0.796, 0.2135], ["Dy", 0.851, 0.5602, 0.0892], ["Dy", 0.5537, 0.1766, 0.8059], ["O", 0.7329, 0.3046, 0.6442], ["O", 0.7026, 0.009, 0.4055], ["O", 0.6863, 0.5909, 0.2427], ["O", 0.1663, 0.5535, 0.4089], ["O", 0.6541, 0.0701, 0.6624], ["Dy", 0.786, 0.6273, 0.4033], ["O", 0.5059, 0.5708, 0.0347], ["Dy", 0.1093, 0.2103, 0.7776], ["Dy", 0.0633, 0.0182, 0.043], ["O", 0.1221, 0.2038, 0.9834], ["Dy", 0.8318, 0.0199, 0.2584], ["O", 0.0699, 0.5338, 0.6781], ["Dy", 0.2384, 0.3977, 0.2962], ["O", 0.5846, 0.8451, 0.5422], ["O", 0.8922, 0.4918, 0.4941], ["O", 0.3443, 0.1898, 0.8412], ["Dy", 0.804, 0.2367, 0.039], ["O", 0.1601, 0.8706, 0.9076], ["O", 0.9387, 0.3042, 0.8721], ["Dy", 0.5671, 0.0165, 0.0559], ["O", 0.9297, 0.7506, 0.8422], ["O", 0.7402, 0.6979, 0.9763], ["O", 0.089, 0.3114, 0.3885], ["O", 0.9795, 0.2373, 0.643], ["Hf", 0.7644, 0.6943, 0.7808], ["O", 0.9611, 0.8388, 0.0872], ["O", 0.2484, 0.3017, 0.6469], ["Dy", 0.6051, 0.7185, 0.1199], ["O", 0.7556, 0.5183, 0.744], ["O", 0.7086, 0.1292, 0.9057], ["Dy", 0.0177, 0.7956, 0.2624], ["O", 0.2149, 0.0801, 0.4632], ["O", 0.3766, 0.397, 0.9597], ["O", 0.1234, 0.7901, 0.4262], ["Hf", 0.5202, 0.2105, 0.247], ["O", 0.3416, 0.8838, 0.393], ["O", 0.1624, 0.0349, 0.7008], ["Dy", 0.2388, 0.4914, 0.5783], ["O", 0.1883, 0.3979, 0.8445]]}, "run_times": ["r²SCAN and HSE06 on the channel in our DFT code, 2 runs (3 to 12 atoms): 24 to 45 s each on 16 vCPUs (AMD EPYC, Intel Xeon).", "melt, quench and vibrations of the glass with PET-MAD, 6 runs (104 atoms): 1,430 to 1,929 s each on 4 vCPUs (AMD EPYC).", "r²SCAN relaxation of the glass in our DFT code, 6 runs (104 atoms): 166 to 786 s each on 16 vCPUs (AMD EPYC, Intel Xeon).", "levels of the glass in our DFT code, once with HSE06 and twice with dielectric-dependent PBE0, 6 runs (104 atoms): 301 to 602 s each on 16 vCPUs (AMD EPYC, Intel Xeon).", "melt and quench of the film with PET-MAD, 16 runs (129 atoms): 1,291 to 2,322 s each on 4 vCPUs (AMD EPYC, Intel Xeon).", "relaxation of the sheet on the film with PET-MAD and D3, 16 runs (165 atoms): 507 to 794 s each on 4 vCPUs (AMD EPYC).", "r²SCAN+rVV10 relaxation of the stack in our DFT code, 16 runs (165 atoms): 110 to 261 s each on 16 vCPUs (AMD EPYC, Intel Xeon)."]}